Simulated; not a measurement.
{"formula": "LaNbGa", "space_group": "P4/nmm", "property": "electric field gradients and quadrupole couplings", "method": {"name": "r²SCAN", "program": "dft", "known_error": "In our tests on 74 crystals, 83 quadrupole couplings of various elements lay typically 10% from the measured ones, and within 25% four times in five, though small ones can be far off."}, "notes": ["The gradients are for atoms at rest. Vzz is the tensor's principal value of largest size. A coupling is the size of eQVzz/h, for the isotope's tabulated quadrupole moment Q (Stone, IAEA, INDC(NDS)-0833, 2021)."], "caution": "Some of these results are doubtful; see the notes after them.", "values": {"sites": {"La": {"Vzz_1e21_V_per_m2": -3.8, "asymmetry": 0.0, "isotope": "139La", "quadrupole_coupling_size_MHz": 18.9, "highest_NQR_line_MHz": 4.05}, "Nb": {"Vzz_1e21_V_per_m2": -1.99, "asymmetry": 0.0, "isotope": "93Nb", "quadrupole_coupling_size_MHz": 15.4, "highest_NQR_line_MHz": 2.57}, "Ga": {"Vzz_1e21_V_per_m2": -1.59, "asymmetry": 0.0, "Vzz_axis": "along c", "isotope": "69Ga", "quadrupole_coupling_size_MHz": 6.59, "highest_NQR_line_MHz": 3.3}}}, "structure": {"origin_choice": 2, "cell": {"a": 4.102, "c": 8.834}, "sites": [["La", "2c", 0.25, 0.25, 0.3325], ["Nb", "2a", 0.75, 0.25, 0], ["Ga", "2c", 0.25, 0.25, 0.7848]], "relaxed_in": "r²SCAN", "starting_structure": "a calculated one from the Alexandria database"}, "ground_state": {"method": "r²SCAN", "program": "dft", "energy_above_hull_meV_per_atom": 109, "magnetic_order": "none"}, "notes_on_the_results": {"notes": ["By Löwdin's projections, Ga's p orbital along the axis of Vzz holds 0.95 electrons, and the two across it 0.78 each on average. These counts move charge from anions to cations, so they compare only between sites with like neighbours, and to about 0.03 electron. In our tests an imbalance of under 0.2 electron followed the gradient poorly.", "At La and Nb, a coarser mesh of k-points may change the gradient by up to a quarter, or by 0.04 × 10²¹ V/m² where it is small."]}, "run_times": {"this_property": ["r²SCAN single point with electric field gradients (6 atoms, 2,700 k-points): 8 s on 16 vCPUs (AMD EPYC).", "r²SCAN single point with electric field gradients (6 atoms, 1,210 k-points): 33 s on 4 vCPUs (Intel Xeon).", "r²SCAN single point (6 atoms, 576 k-points): 33 s on 4 vCPUs (Intel Xeon).", "Together these used 6.5 vCPU-minutes."]}}